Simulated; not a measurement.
{"formula": "KAgHg2Cl8", "space_group": "P-1", "property": "Bader charges", "method": {"name": "r²SCAN+rVV10, with Bader's analysis of the density", "program": "our DFT code", "known_error": "In our tests on over 100 crystals, our DFT code's and VASP's mean charges of an element differed by 0.01 e in the median, and by about 0.3 e at most, in perchlorates, where our DFT code's match a calculation with all the electrons."}, "notes": ["A Bader charge is not an oxidation state: in a salt it's usually smaller, and in an alloy it also counts how the atoms share the space.", "Our own script averages the atoms' charges, and gives any maximum of the density on a bond between two like atoms of a non-metal or metalloid to those atoms.", "The values leave out spin–orbit coupling."], "caution": "The crystal's structure or ground state is in some doubt; see the notes after the results.", "structure": {"cell": {"a": 6.239, "b": 7.006, "c": 8.26, "alpha": 81.35, "beta": 72.43, "gamma": 86.24}, "sites": [["K", "1a", 0, 0, 0], ["Ag", "1b", 0, 0, 0.5], ["Hg", "2i", 0.4787, 0.503, 0.2688], ["Cl", "2i", 0.1991, 0.8291, 0.6733], ["Cl", "2i", 0.2788, 0.9089, 0.2614], ["Cl", "2i", 0.2375, 0.3588, 0.5243], ["Cl", "2i", 0.2674, 0.3757, 0.9911]], "relaxed_in": "r²SCAN+rVV10", "starting_structure": "a calculated one from the Alexandria database"}, "values": {"mean_charges_e": {"K": 0.87, "Ag": 0.95, "Hg": 0.9, "Cl": -0.45}, "mean_basin_volumes_Å3": {"K": 21.9, "Ag": 15.9, "Hg": 23.5, "Cl": 31.1}}, "ground_state": {"method": "r²SCAN+rVV10", "program": "our DFT code", "energy_above_hull_meV_per_atom": 54, "magnetic_order": "none"}, "notes_on_the_results": {"notes": ["The remaining notes are on the crystal's structure and ground state.", "At its size, the gap in r²SCAN+rVV10 is typically 20 to 40% too narrow, by our tests, and can be under half the real one."]}, "run_times": {"this_property": ["Our DFT code, r²SCAN+rVV10 single point with Bader charges (12 atoms, 120 k-points): 18 s on 16 vCPUs (Intel Xeon)."]}}